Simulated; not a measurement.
{"formula": "ScNbCr4", "space_group": "F-43m", "property": "relaxed structure and formation energy", "method": {"name": "r²SCAN", "program": "dft", "known_error": "On magnetic metals in our tests, it missed measured formation enthalpies by 0.08 eV per atom and volumes by 2% on average. Its competing phases and elements may have used any of our builds. Put on one zero, their energies agreed within 0.13 meV per atom in nine of ten, but about one magnetic run in fifty ended in another state."}, "notes": ["A learned potential took the relaxation's first steps, and DFT finished it. No distortion of lower symmetry was looked for, except any that an order of spins or orbitals brings, so the crystal may be unstable against one.", "The hull is built from a list of measured and predicted phases of these elements, in the same method. Most of those were relaxed by a learned potential and then loosely by DFT, which in a few left the potential's cell as it was.", "In our tests the cohesive energies of 22 transition metals missed by 0.4 eV per atom on average, and a compound carries its elements' errors in proportion.", "The states at the Fermi level are averaged over about 0.1 eV.", "Our list of phases has no other structure of this formula, so none was compared.", "r²SCAN puts the magnetic metals Cr, Fe and Co too low in energy beside many of their compounds, so one that has been made can seem unstable, most of all where that element is among its competing phases. In our tests, the formation energies of CoSb, Co₂P, Zr₂Co, HfCo₂, FeGe, FeSi and Cr₃Si lay about 0.1 to 0.2 eV per atom above measured ones, but those of Pt's alloys with Cr or Fe (CrPt₃, FePt, FePt₃ and Fe₃Pt) lay about as far below.", "r²SCAN can give a metal moments that are too large, or that the real one lacks, and can choose the wrong order."], "caution": "Some of these results are doubtful; see the notes after them.", "structure": {"cell": {"a": 7.103}, "sites": [["Sc", "4a", 0, 0, 0], ["Nb", "4c", 0.25, 0.25, 0.25], ["Cr", "16e", 0.625, 0.625, 0.625]], "relaxed_in": "r²SCAN", "before_relaxation": {"source": "a calculated one from the Alexandria database", "space_group": "F-43m", "cell": {"a": 7.009}, "sites": [["Sc", "4a", 0, 0, 0], ["Nb", "4c", 0.25, 0.25, 0.25], ["Cr", "16e", 0.625, 0.625, 0.625]]}}, "values": {"formation_energy_eV_per_atom": 0.205, "energy_above_hull_meV_per_atom": 205, "cohesive_energy_eV_per_atom": 3.86, "band_gap_eV": 0.0, "states_at_fermi_level_per_eV_per_atom": 0.4, "unenhanced_sommerfeld_coefficient_mJ_per_K2_per_mol_of_atoms": 0.94, "density_g_per_cm3": 6.41, "volume_Å3_per_atom": 14.93, "magnetic_order": "antiferromagnetic", "kind_of_order_is_decided_in_this_method": false, "net_moment_μB_per_formula_unit": 0.0, "dimensions_of_bonding": 3, "is_polar": false, "nearest_neighbours_Å": {"Cr–Cr": 2.51, "Nb–Cr": 2.94, "Sc–Cr": 2.94}, "neighbours": {"Sc": "12 Cr at 2.94 Å and 4 Nb at 3.08 Å", "Nb": "12 Cr at 2.94 Å and 4 Sc at 3.08 Å", "Cr": "6 Cr at 2.51 Å, 3 Sc at 2.94 Å and 3 Nb at 2.94 Å [icosahedron]"}, "lowest_mixture_of_other_formulas": [{"formula": "Cr", "share_of_atoms": 0.667}, {"formula": "Nb", "share_of_atoms": 0.167}, {"formula": "Sc", "share_of_atoms": 0.167}], "energy_above_that_mixture_meV_per_atom": 205}, "notes_on_the_results": {"notes": ["The formation energy is relative to hcp Sc (ferromagnetic in r²SCAN, unlike the real metal; the moments lower that metal by about 40 meV per Sc atom), bcc Nb and antiferromagnetic bcc Cr.", "The magnetic order is undecided, since the lowest states are too close to rank with confidence.", "In its magnetic order, a distortion strains the crystal by up to 2.4% and shifts atoms by up to 0.02 Å, which is averaged out in the structure that is given."]}, "run_times": {"relaxation_and_ground_state": ["The learned potential PET-OMat, first guess at the structure, which DFT may not use (6 atoms): 12 s on 4 vCPUs (AMD EPYC).", "r²SCAN single point, 26 runs: from 5 s (6 atoms, 7×7×7 k-mesh, light settings) to 90 s (12 atoms, 216 k-points, spin-polarised, light settings) on 4 vCPUs (AMD EPYC), summing to 11 min.", "r²SCAN single point (12 atoms, 500 k-points, spin-polarised): 36 s on 16 vCPUs (AMD EPYC).", "r²SCAN relaxation, 2 runs (6 atoms, 432 k-points): 9 s (4 steps) and 11 s (5 steps) on 4 vCPUs (AMD EPYC).", "r²SCAN relaxation (12 atoms, 245 k-points, spin-polarised, 9 steps): 36 s on 16 vCPUs (AMD EPYC).", "r²SCAN single point, 2 runs (6 atoms, spin-polarised, light settings): 16 s (7×7×7 k-mesh) and 17 s (432 k-points) on 4 vCPUs (AMD EPYC).", "r²SCAN single point with band energies (12 atoms, 500 k-points, bands at 215 k-points, spin-polarised): 54 s on 16 vCPUs (AMD EPYC).", "Together these used 83 vCPU-minutes."]}}